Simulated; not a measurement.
{"title": "HBr breaking the Ge–Ge chain bond of (*Ge)(*GeH)₂GeBr, on Ge(110), with one H on each top Ge atom", "sort": "cleavage of a chain bond", "process": "chemical etching, by neutral molecules or atoms in a vacuum, with no ions, light or solvent", "equation": "(*Ge)(*GeH)₂GeBr + HBr(g) → (*Ge)(*GeH)GeBr₂ + *GeH₂", "notation": "A star marks an atom that is bound to the rest of the solid, a dot a dangling bond, and (g) one molecule or atom in the gas.", "surface": "Ge(110), with one H on each top Ge atom. On the reacting Ge atom, Br took the place of H.", "molecules": ["HBr, hydrogen bromide"], "series": [{"series": "A molecule breaks one of a surface atom's bonds (the proton's relay: none; the surface: Ge(110), with one H on each top Ge atom; the site: 1; the bond: to *GeH (a chain bond); the atom's end groups: Br; the atom's bonds to the solid: 3)", "what_changes": "the etchant", "here": "HBr"}, {"series": "A molecule breaks one of a surface atom's bonds (the etchant: HBr; the proton's relay: none; the surface: Ge(110), with one H on each top Ge atom; the site: 1; the atom's end groups: Br; the atom's bonds to the solid: 3; the kind of bond: one to the solid)", "what_changes": "the bond", "here": "to *GeH (a chain bond)"}, {"series": "A molecule breaks one of a surface atom's bonds (the etchant: HBr; the proton's relay: none; the surface: Ge(110), with one H on each top Ge atom; the site: 1; the bond: to *GeH (a chain bond); the atom's bonds to the solid: 3)", "what_changes": "the atom's end groups", "here": "Br"}, {"series": "A molecule breaks one of a surface atom's bonds (the etchant: HBr; the proton's relay: none; the atom's end groups: Br; the atom's bonds to the solid: 3; the kind of bond: one to the solid)", "what_changes": "the surface and its site, and where an atom has unlike bonds the one that breaks", "here": "Ge(110), with one H on each top Ge atom; site 1; (*Ge)(*GeH)₂GeBr; bond to *GeH (a chain bond)"}, {"series": "A molecule breaks one of a surface atom's bonds (the etchant: HBr; the proton's relay: none; the surface: Ge(110), with one H on each top Ge atom; the site: 1; the atom's end groups at first: Br; the kind of bond: one to the solid; the earlier steps' gas: HBr)", "what_changes": "the number of earlier steps on that atom, and where an atom has unlike bonds the one that breaks", "here": "0, (*Ge)(*GeH)₂GeBr, bond to *GeH (a chain bond)"}, {"series": "A molecule breaks one of a surface atom's bonds (the etchant: HX; the proton's relay: none; the surface: Ge(110), with one H on each top Ge atom; the site: 1; the bond: to *GeH (a chain bond); the atom's end groups: X; the atom's bonds to the solid: 3)", "what_changes": "the halogen X", "here": "Br"}], "method": {"slab": "The slab was cut from the bulk crystal, with 5 atomic layers and an H-capped back. The lowest layer and its H are held. For this record DFT relaxed all but the 24 held atoms of the slab's 84 (Ge₆₀H₂₃Br), in a periodic cell of 12.00 by 11.31 Å at 90° (1.36 nm²) that is 27.5 Å high. The cell's sides and the held atoms' places were set beforehand, with our DFT code, another plane-wave PAW code.", "dft": "Plane-wave PAW DFT in VASP 6.6.1, with a cutoff of 500 eV, a 2×2 mesh of k-points shifted from Γ by 0.5 and 0.5 of a step, Gaussian smearing of 0.01 eV and a dipole correction. Each gas is one molecule in a box, at the same cutoff. The PAW datasets are VASP's Br_GW, Ge_GW, Ge_d and H_GW, whose projectors are applied in real space on slabs. Of an element's two, the one with the d shell as valence is for its atoms in the bonds that the search named, those that leave, those bound to N, O or F before the step, and a gas's. Structures were converged on r²SCAN+rVV10's own forces, to 0.03 eV/Å unless a doubt says otherwise, by our optimiser, in which a learned potential only chooses the next point. Each energy is then a single point from a fresh start, with its total moment held at a whole number. Where a closed shell on a slab had orbitals that polarise easily, or a narrow gap, a start with opposed moments was tried too, and a triplet if that won, if the gap was narrow or, in r²SCAN+rVV10, if one atom had filled and empty levels close together. A molecule with a small gap was tried at other total moments. Other methods began from r²SCAN+rVV10's moments, and on a slab kept an open shell's total. The lowest state is given, and that search can miss a lower one. The values in HSE06-D3(BJ), rev-vdW-DF2 and RPBE are such single points on r²SCAN+rVV10's structures, and not those methods' own minima or saddles. RPBE has no dispersion term, so can put a state that dispersion binds, as it does a large adsorbed molecule, far too high. Short launches in RPBE start each run, seed its spins, and print the charges of r²SCAN+rVV10's orbitals, which they then hold still. Their energies and forces, of which VASP can warn, aren't used. HSE06's exact exchange is on VASP's coarser grid (PRECFOCK = Fast), which by an estimate puts about 1% of such cases off by 0.02 to 0.05 eV, or over 10% of a small value.", "search": "Paths were searched with the potential PET-MAD (PET-MAD-S 1.6, learned from r²SCAN without spin), with D3(BJ) added. From 2 choices of reacting atoms it relaxed 332 poses with the bonds half made, tried to climb from 12 of them to saddles, and drove the bonds from 78 other starts, and found 3 paths, repeats included. One of the lowest paths was then tried in DFT. A path, or another reaction altogether, may exist. Beside those counts, a second search from 26 new starts, with another learned potential, offered DFT no further path.", "zero_point_terms": "They are harmonic, from the vibrations of 12 atoms at and around the reacting bonds, with all the others held. DFT's are from central differences of 0.03 Å, which soften the turning of an X–H, so that a free H₂'s or HF's reads up to about 200i cm⁻¹. "}, "known_errors": ["Where 17 saddles from the same search were set against experiments, mostly for small molecules on silicon and metals, r²SCAN+rVV10's energy from the gas was off by 0.38 eV on average (70% of their mean size), and too low in 16. Against seven measured activation energies of eliminations from silanes, halodisilanes and germanes in the gas, r²SCAN+rVV10 with zero-point terms was off by 0.18 eV on average (8%), and missed our mark on the changes between like reactions (0.28 eV off, or about 100% of their mean size). On those molecules ωB97M-V (7%) and CCSD(T) (5%) met our marks. The highest step of one atom's removal didn't predict the measured activation energies of eight whole etches of Si and SiO₂, and missed our mark. Three of those, all by halogens or their atoms, had a stage for which no path to a stable product was found, and the other five were off by 0.8 eV on average (about 80%). These checks, and any counts of repeated searches, are from calculations in our DFT code, another code. The quickest 26 of 28 steps that were searched afresh in both codes had the same sort of outcome, though in one a search found only a part of the path. Their r²SCAN+rVV10 barriers and other energies differed by a mean 0.018 eV (under 2%), and by at most 0.05 eV but for two reaction energies (0.13 and 0.28 eV), whose searches probably found different products. The other 2 weren't compared.", "In a random 44 steps with a whole barrier, a harder search from another seed moved that by a mean 0.04 eV (3%), and lowered no highest saddle by over 0.05 eV, but in two it found only a barrier 0.3 or 0.5 eV (5 or 48%) higher. Of eight with a partial or stray path, it lowered one by 1.05 eV (75% of those barriers' mean). Of 11 with no barrier, it gave a saddle in one. ", "Energies are electronic ones, extrapolated to no smearing, with no zero-point, thermal or entropy terms and no spin–orbit coupling. They hold for this slab and coverage, and the slab's size wasn't varied for this case."], "reacting_bonds": {"mechanism_searched": "The reacting Ge atom gains Br, and the Ge atom from which it parts gains H.", "where_the_product's_search_began": "directly", "bonds_to_form": ["Ge49–Br85", "Ge57–H86"], "bonds_to_break": ["Br85–H86", "Ge49–Ge57"]}, "outcome": "No path for this step was found, so the barrier is unknown. The search ended thus: “It reacted in another way first.” The product is the lowest that a separate search with the potential found, relaxed by DFT.", "values": [{"quantity": "barrier", "definition": "No path was found.", "eV": null}, {"quantity": "adsorption energy", "definition": "The energy of the adsorbed complex less that of the reactants apart. It's negative where the gas binds, before it reacts. Only places near the reacting sites were searched.", "eV": {"r²SCAN+rVV10": -0.25, "HSE06-D3(BJ)": -0.3, "rev-vdW-DF2": -0.26, "RPBE": -0.02}, "agreement": "The slab's 3 methods with dispersion agree on the sign, and span 0.05 eV, or 20% of r²SCAN+rVV10's value.", "zero_point_term_to_add_eV": {"r²SCAN+rVV10": 0.03}}, {"quantity": "reaction energy", "definition": "The energy of the surface after the step less that of the reactants apart. It's negative where the step releases energy.", "eV": {"r²SCAN+rVV10": 1.09, "HSE06-D3(BJ)": 1.04, "rev-vdW-DF2": 1.02, "RPBE": 1.65}, "agreement": "The slab's 3 methods with dispersion agree on the sign, and span 0.07 eV, or 6% of r²SCAN+rVV10's value. RPBE, without dispersion, has the same sign as r²SCAN+rVV10.", "zero_point_term_to_add_eV": {"r²SCAN+rVV10": 0.05}}], "states": {"about": "All of these are r²SCAN+rVV10's, unless a key names another method. An atom's number is its place in the cell, and a bonded neighbour is any atom within about 1.3 times the sum of the covalent radii, which at a saddle can be a mere contact. Energies count from the surface before the step, with any arriving gas far away. Stiff vibrations are the harmonic ones above 1300 cm⁻¹, of the atoms around the reacting bonds alone. A slab's gap and edges are those of the whole thin slab at its k-points, surface states and underside included, so they aren't the material's own. Those points omit Γ, so they can overstate even the slab's gap, and serve only to compare states. Where a molecule has no bound empty level, its LUMO is a state of its box. The dipole is the whole cell's, and is positive where its positive end is on top. Bader's charges are left out where their basins were doubtful, and on a slab with covalent bonds between like atoms, where their signs can mislead. Hirshfeld's are on another scale, and are usually several times smaller. ", "in_order": [{"state": "the surface before the step", "is": "a minimum", "lengths_Å": {"Ge49–Ge57": 2.43}, "stiff_vibrations_per_cm": [2051, 2054, 2075], "bonded_neighbours_Å": {"Ge49": "Br84 2.36, Ge57 2.43, Ge55 2.43, Ge45 2.45", "Ge57": "H80 1.54, Ge51 2.43, Ge49 2.43, Ge40 2.44"}, "hirshfeld_charges_e": {"Ge49": 0.09, "Ge57": 0.05}, "gap_eV": {"r²SCAN+rVV10": 2.11, "HSE06-D3(BJ)": 2.46}, "band_edges_from_the_vacuum_eV": {"r²SCAN+rVV10": {"highest_filled": -5.2, "lowest_empty": -3.09}, "HSE06-D3(BJ)": {"highest_filled": -5.37, "lowest_empty": -2.92}}, "dipole_e_Å": -0.19}, {"state": "the arriving gas", "is": "a molecule of HBr", "lengths_Å": {"Br85–H86": 1.42}, "stiff_vibrations_per_cm": [2650], "bonded_neighbours_Å": {"Br85": "H86 1.42", "H86": "Br85 1.42"}, "hirshfeld_charges_e": {"Br85": -0.09, "H86": 0.09}, "homo_lumo_gap_eV": {"r²SCAN+rVV10": 6.77, "HSE06-D3(BJ)": 7.31}}, {"state": "the adsorbed complex", "is": "a minimum off the path, the lowest that was found with the gas whole, which may lie at another site", "energy_eV": -0.25, "lengths_Å": {"Br85–H86": 1.44, "H86–Br84": 2.44, "Br85–Br84": 3.87}, "stiff_vibrations_per_cm": [2067, 2069, 2075, 2392], "bonded_neighbours_Å": {"Br84": "Ge49 2.39", "Br85": "H86 1.44", "H86": "Br85 1.44"}, "hirshfeld_charges_e": {"Br84": -0.07, "Br85": -0.08, "H86": 0.04}, "gap_eV": {"r²SCAN+rVV10": 2.09, "HSE06-D3(BJ)": 2.44}, "dipole_e_Å": -0.35}, {"state": "the surface after the step", "is": "a minimum", "energy_eV": 1.09, "lengths_Å": {"Ge49–Br85": 2.38, "Ge57–H86": 1.55, "Br85–H86": 2.91, "Ge49–Ge57": 3.43}, "stiff_vibrations_per_cm": [1959, 2054, 2104, 2108], "bonded_neighbours_Å": {"Ge49": "Br85 2.38, Br84 2.41, Ge55 2.47, Ge45 2.60", "Ge57": "H80 1.53, H86 1.55, Ge40 2.39, Ge51 2.41", "Br85": "Ge49 2.38", "H86": "Ge57 1.55"}, "hirshfeld_charges_e": {"Ge49": 0.18, "Ge57": 0.1, "Br85": -0.08, "H86": -0.09}, "gap_eV": {"r²SCAN+rVV10": 1.45, "HSE06-D3(BJ)": 1.84}, "band_edges_from_the_vacuum_eV": {"r²SCAN+rVV10": {"highest_filled": -5.38, "lowest_empty": -3.93}, "HSE06-D3(BJ)": {"highest_filled": -5.57, "lowest_empty": -3.73}}, "dipole_e_Å": -0.35}]}, "structures": {"about": "Positions in Å of the reacting groups and the atoms that hold them, with the vacuum along +z. The minima and saddles are r²SCAN+rVV10's. The slab is periodic in its plane, so two bonded atoms may be printed a cell apart.", "the surface before the step": "Ge40 8.00 4.25 13.21; Ge45 6.00 -0.03 13.23; Ge49 6.00 1.50 15.14; Ge51 10.00 1.42 15.22; Ge55 3.97 2.84 15.20; Ge57 8.03 2.84 15.20; H80 7.99 3.73 16.46; Br84 6.00 0.23 17.14", "the surface after the step": "Ge40 8.11 4.36 13.08; Ge45 5.93 -0.09 13.45; Ge49 5.48 1.02 15.76; Ge51 10.02 1.49 15.15; Ge55 3.87 2.85 15.34; Ge57 8.17 3.04 15.06; H80 8.02 3.89 16.32; Br84 4.07 -0.01 17.43; Br85 7.24 0.96 17.36; H86 6.81 2.33 14.83"}, "run_times": ["r²SCAN+rVV10 relaxation in VASP, with the learned potential PET-MAD choosing the steps, 9 runs (84 to 86 atoms): 401 to 762 s each on 32 vCPUs (AMD EPYC, Intel Xeon).", "r²SCAN+rVV10 single point in VASP, after a rough start in RPBE, 9 runs (84 to 86 atoms): 336 to 646 s each on 32 vCPUs (AMD EPYC).", "search for the step's paths with the learned potential PET-MAD and D3(BJ), 2 runs (86 atoms): 4,350 to 4,517 s each on 16 vCPUs (AMD EPYC, Intel Xeon).", "starts for a second search with the learned potential PET-MAD and D3(BJ), 2 runs (86 atoms): 106 to 197 s each on 8 vCPUs (AMD EPYC, Intel Xeon).", "searches for saddles and their ends with a learned potential, and not DFT, 2 runs (86 atoms): 90 to 129 s each on one shared H100.", "r²SCAN+rVV10 relaxation of a molecule in VASP, with the learned potential PET-MAD choosing the steps (2 atoms): 61 s on 8 vCPUs (AMD EPYC).", "r²SCAN+rVV10 single point of a molecule in VASP, after a rough start in RPBE (2 atoms): 95 s on 8 vCPUs (AMD EPYC).", "r²SCAN+rVV10 search for saddles and their ends in VASP, with the learned potential PET-MAD choosing the steps, 2 runs (86 atoms): 8,048 to 9,225 s each on 32 vCPUs (AMD EPYC, Intel Xeon).", "search for the lowest product with the learned potential PET-MAD and D3(BJ) (86 atoms): 296 s on 16 vCPUs (AMD EPYC).", "rev-vdW-DF2 single point of a molecule in VASP, after a rough start in RPBE (2 atoms): 32 s on 8 vCPUs (AMD EPYC).", "RPBE single point of a molecule in VASP, after a rough start in RPBE (2 atoms): 15 s on 8 vCPUs (AMD EPYC).", "HSE06-D3(BJ) single point of a molecule in VASP, after a rough start in RPBE (2 atoms): 23 s on 8 vCPUs (AMD EPYC).", "rev-vdW-DF2 single point in VASP, after a rough start in RPBE, 4 runs (84 to 86 atoms): 212 to 324 s each on 16 vCPUs (AMD EPYC, Intel Xeon).", "RPBE single point in VASP, after a rough start in RPBE, 4 runs (84 to 86 atoms): 209 to 307 s each on 16 vCPUs (Intel Xeon).", "HSE06-D3(BJ) single point in VASP, after a rough start in RPBE, 4 runs (84 to 86 atoms): 969 to 1,211 s each on 32 vCPUs (AMD EPYC, Intel Xeon).", "r²SCAN+rVV10 force constants by finite differences in VASP, 4 runs (84 to 86 atoms): 7,861 to 8,332 s each on 32 vCPUs (AMD EPYC, Intel Xeon).", "r²SCAN+rVV10 force constants by finite differences in VASP (2 atoms): 238 s on 8 vCPUs (AMD EPYC)."]}